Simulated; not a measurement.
{"formula": "Ga4SbAs3", "space_group": "P-43m", "property": "point defect", "of": {"defect": "Mg on Ga's site"}, "method": {"name": "HSE06 supercell at one k-point, with the atoms relaxed from where r²SCAN+rVV10 left them after a search in PBEsol, and corrected for its size, with r²SCAN+rVV10's changes of energy in a larger supercell of 96 atoms", "program": "VASP 6.6.1, with our DFT code for the band gap and the permittivities, and pydefect 0.10.1 for the correction", "known_error": "Only two deep acceptors' levels were checked, which were 0.06 and 0.13 eV deeper than measured; those tests had no larger supercell and no relaxation in the hybrid."}, "notes": ["Only the nearest neighbours are listed, so longer bonds may be left out.", "A shallow level's depth isn't the hybrid's own, since the model takes its mass and permittivity from the study in r²SCAN.", "The remaining notes are on the crystal's structure and ground state.", "With spin–orbit coupling a gap in r²SCAN+rVV10 is usually too narrow, so it needn't be nearer the real one than the gap without."], "caution": "Some of these results are doubtful; see the notes after them.", "structure": {"cell": {"a": 5.764}, "sites": [["Ga", "4e", 0.2584, 0.2584, 0.2584], ["Sb", "1a", 0, 0, 0], ["As", "3c", 0, 0.5, 0.5]], "relaxed_in": "r²SCAN+rVV10", "starting_structure": "an ordered model of a disordered alloy, made by putting other elements into a structure from the Materials Project or the Crystallography Open Database and relaxing it with the learned potential PET-OMat"}, "values": {"host_band_gap_eV": 0.84, "stable_charges": [0, -1], "transition_levels": [{"charges": "0/-1", "above_valence_band_eV": 0.03, "below_conduction_band_eV": 0.81, "kind": "shallow acceptor"}]}, "ground_state": {"method": "r²SCAN+rVV10", "program": "our DFT code", "energy_above_hull_meV_per_atom": 29, "magnetic_order": "none"}, "notes_on_the_results": {"notes": ["Charges from +1 to −1 were calculated, in a supercell of 48 atoms whose images lie 10.0 Å apart. There, at one mean-value k-point, away from Γ, VASP relaxed eight defect structures with PBEsol, and then, with r²SCAN+rVV10, the best at each charge that the defect held. A relaxation stops, often at its first step in the second functional, once it is predicted to gain under 4 meV more in the first or 8 meV in the second, and that gain is counted. One that runs out of steps may have up to 50 meV left. The size correction (after Kumagai and Oba) uses a static permittivity of 13.4, from our DFT code's perturbation theory with r²SCAN. That functional gives this crystal a direct gap of only 0.49 eV, so the permittivity is a rough one, from a coarse k-mesh that avoids the points of high symmetry.", "VASP then relaxed the perfect cell and two of the defect's structures in HSE06, on the same lattice but without dispersion forces. The perfect cell's atoms moved by up to 0.01 Å, which gained 0.00 eV, and the defect's structures were given the same moves beforehand. The valence-band top is the perfect cell's highest level, moved by r²SCAN's step from its k-point to the true top. The gap of 0.84 eV is HSE06's by our DFT code on r²SCAN's structure, plus the 0.01 eV by which relaxing widened it at the cell's k-point. These values leave out spin–orbit coupling, which narrows the ground state's gap by 0.14 eV.", "With r²SCAN+rVV10, VASP also relaxed the states that are stable or nearly so in a larger supercell, of 96 atoms whose images lie 14.1 Å apart, and corrected them likewise. That changed their energies by 0.00 eV at −1. HSE06 wasn't run in that cell, and its energies at those charges are given the same changes.", "As the Fermi level rises through the gap, the defect's charge goes from 0 to −1. (0/−1) is shallow: no deeper state of its hole was found, and a hydrogen-like model with a calculated band mass of 0.37 free-electron masses binds it by roughly 0.028 eV. No positive state was found to be stable in the gap.", "Counting from the valence-band top, the study from r²SCAN+rVV10's energies, in HSE06's gap of 0.83 eV on r²SCAN's structure, has (0/−1) shallow, about 0.028 eV from the valence-band top by a hydrogen-like model.", "At a charge of −1, it has 3 As at 2.55 Å and 1 Sb at 2.68 Å, where Ga had 3 As at 2.47 Å and 1 Sb at 2.58 Å.", "The defect's own relaxation in HSE06 gained 0.01 eV at 0 and 0.00 eV at −1.", "The remaining notes are on the crystal's structure and ground state.", "In r²SCAN+rVV10, a gap as narrow as this crystal's is often half the real one, or less."]}, "run_times": {"this_property": ["Our DFT code, r²SCAN single point, 2 runs (8 atoms): 6 s (54 k-points) and 8 s (256 k-points) on 4 vCPUs (AMD EPYC).", "Our DFT code, r²SCAN single point with band energies, 3 runs (8 atoms): from 4 s (5×5×5 k-mesh, bands at 4 k-points) to 14 s (128 k-points, bands at 48 k-points) on 4 vCPUs (AMD EPYC), summing to 25 s.", "Our DFT code, HSE06 single point with band energies (8 atoms, 5×5×5 k-mesh, bands at 1 k-point): 26 s on 16 vCPUs (AMD EPYC).", "Our DFT code, r²SCAN DFPT permittivity and Born charges with their ground state (8 atoms, 54 k-points): 3.7 min on 4 vCPUs (Intel Xeon Platinum 8259CL).", "Our DFT code, r²SCAN DFPT Γ-point phonons with their ground state (8 atoms, 54 k-points): 6.3 min on 4 vCPUs (AMD EPYC 9R45).", "pydefect, finite-size charge corrections, 9 runs: 2 to 3 s each on 4 vCPUs (AMD EPYC), summing to 22 s.", "Its runs, timed or not, include those on the perfect crystal, and the semilocal search for the defect's structures."]}}